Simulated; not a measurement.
{"formula": "Ag2In2GeSe6", "space_group": "Cc", "property": "the gap in a hybrid made for molecules, with unscreened exchange at long range", "method": {"name": "a long-range corrected hybrid, starting from the crystal as relaxed in r²SCAN+rVV10", "program": "dft", "settings": {"hybrid": "CAM-B3LYP"}, "run_in": "CAM-B3LYP", "as_run": ["The DFT code calculated the crystal as relaxed in r²SCAN+rVV10, with no atom moved, in CAM-B3LYP, which has 19% exact exchange at short range and 65% at long range, with parameters fitted to molecules."], "in_general": "CAM-B3LYP (Yanai et al., 2004) and LC-ωPBE (Vydrov and Scuseria, 2006) lack a crystal's screening. Spin–orbit coupling and zero-point motion are left out. Allowing for those, in our tests CAM-B3LYP's gaps were 1 to 3 eV too wide in semiconductors and main-group oxides, and LC-ωPBE's 4 to 5, reaching 5 and 7 with partly filled d shells. CAM-B3LYP was within about 1 eV in alkali halides and alkaline-earth fluorides. The DFT code gives the levels and the moments. Our own scripts find the band edges, taking levels between the k-mesh's points from a like hybrid of shorter range."}, "notes": ["The DFT code calculated the crystal as relaxed in r²SCAN+rVV10, with no atom moved, in CAM-B3LYP, which has 19% exact exchange at short range and 65% at long range, with parameters fitted to molecules."], "structure": {"cell": {"a": 12.758, "b": 7.512, "c": 12.707, "beta": 109.69}, "sites": [["Ag", "4a", 0, 0.0906, 0], ["Ag", "4a", 0.2044, 0.2883, 0.6659], ["In", "4a", 0.0231, 0.4051, 0.3102], ["In", "4a", 0.3406, 0.0632, 0.0084], ["Ge", "4a", 0.2747, 0.2364, 0.2502], ["Se", "4a", 0.0135, 0.2612, 0.4942], ["Se", "4a", 0.1953, 0.0082, 0.8072], ["Se", "4a", 0.1967, 0.2666, 0.0567], ["Se", "4a", 0.2305, 0.4863, 0.3374], ["Se", "4a", 0.3941, 0.2347, 0.6217], ["Se", "4a", 0.4674, 0.2455, 0.2949]], "relaxed_in": "r²SCAN+rVV10", "starting_structure": "a measured one from the Crystallography Open Database"}, "values": {"band_gap_by_CAM-B3LYP_in_eV": 3.88}, "notes_on_the_results": {"notes": ["Band gap (CAM-B3LYP): 3.88 eV, direct, at Γ. r²SCAN+rVV10's own gap is 0.77 eV, and direct."]}, "run_times": {"this_calculation": ["CAM-B3LYP single point (22 atoms, 30 k-points): 4.2 min on 32 vCPUs (AMD EPYC).", "The DFT code, double-range-separated hybrid single point with band energies (22 atoms, 30 k-points, bands at 4 k-points): 4.8 min on 32 vCPUs (AMD EPYC).", "Together these used 4.8 vCPU-hours."]}}